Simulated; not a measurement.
{"formula": "Ge", "space_group": "Fd-3m", "property": "point defect", "of": {"defect": "Co on Ge's site"}, "method": {"name": "r²SCAN supercell at one k-point, searched from several starting structures in PBEsol, corrected for its size, and set against HSE06's band edges, with the energies of the states that are stable or nearly so from a larger supercell of 128 atoms", "program": "VASP 6.6.1, with our DFT code for the band edges and the permittivity, and pydefect 0.10.1 for the correction", "known_error": "Twenty-nine levels of Ti to Cu, nearly all in tetrahedral semiconductors, were 0.2 eV from measured ones on average, but both in gaps of over 3.5 eV were 0.8 too high; formation energies were 0.5 eV off for Schottky and Frenkel pairs, nearly all in halides, and a like calculation of neutral oxygen vacancies was 0.8 eV off; those tests had no larger supercell. This method failed a later check on impurities in Ge, which was that check's only host with a gap under 1 eV. It missed 7 of 21 measured levels, and we allowed at most a fifth. With each missed one put at a band edge, it was off by 24% of the gap on average, and a guess of mid-gap by 23%. That leaves out 9 more, which it hadn't settled or hadn't been run for. This method failed a later check on 3d metals on a host atom's site, though it would have passed without the cases in Ge. It missed 8 of 35 measured levels, and we allowed at most a fifth. With each missed one put at a band edge, it was off by 19% of the gap on average, and a guess of mid-gap by 23%. That leaves out 10 more, which it hadn't been run for. Of the 19 in hosts other than Ge it missed 1, and was off by 10%, against that guess's 24%."}, "notes": ["Where Co has a partly filled d or f shell, its levels are less sure, since r²SCAN misplaces such a shell.", "Only the nearest neighbours are listed, so longer bonds may be left out."], "caution": "Some of these results are doubtful; see the notes after them.", "structure": {"origin_choice": 2, "cell": {"a": 5.673}, "sites": [["Ge", "8a", 0.125, 0.125, 0.125]], "relaxed_in": "r²SCAN", "starting_structure": "a measured one from the Crystallography Open Database"}, "values": {"host_band_gap_eV": 0.77, "stable_charges": [0, -1], "further_charges_may_be_stable": true, "transition_levels": [{"charges": "0/-1", "above_valence_band_eV": 0.16, "below_conduction_band_eV": 0.6}], "formation_energy_with_fermi_level_at_valence_band_top_eV": {"+1": 2.11, "0": 1.7, "-1": 1.86, "-2": 2.63, "-3": 3.69}, "formation_energy_with_fermi_level_in_mid_gap_eV": 1.47, "growth_for_these_energies": {"favours_the_defect": "most", "chemical_potentials_from_elements_at_0_K_eV": {"Co": -0.21, "Ge": 0.0}, "in_equilibrium_with": ["elemental Ge", "solid CoGe (structure by analogy)"]}, "unpaired_electrons": {"0": 1, "-1": 2}, "capture_of_a_carrier": {"charge_before": 0, "captures": "electron", "zero_phonon_line_eV": 0.6, "relaxation_energy_eV": 0.14, "mean_phonon_energy_meV": 23, "huang_rhys_factor": 6.2, "classical_barrier_to_nonradiative_capture_eV": 0.36, "emission_peak_if_radiative_eV": 0.46, "emission_width_at_300_K_eV": 0.21}}, "measured": ["Measured on Ge (Fd-3m): defect level above the valence band 0.25 eV (for Co, acceptor, first level).", "Measured on Ge (Fd-3m): defect level above the valence band 0.2 eV (for Co, acceptor).", "Measured on Ge (Fd-3m): defect level above the valence band 0.25 eV (for Co, 300 K, acceptor).", "Measured on Ge (Fd-3m): defect level below the conduction band 0.3 eV (for Co, acceptor).", "Measured on Ge (Fd-3m): defect level below the conduction band 0.3 eV (for Co, upper acceptor level, rounded value).", "Measured on Ge (Fd-3m): defect level below the conduction band 0.31 eV (for Co, acceptor)."], "ground_state": {"method": "r²SCAN", "program": "our DFT code", "energy_above_hull_meV_per_atom": 0, "magnetic_order": "none"}, "notes_on_the_results": {"notes": ["Charges from +1 to −3 were calculated, in a supercell of 54 atoms whose images lie 12.0 Å apart. There, at one mean-value k-point, away from Γ, VASP relaxed 27 defect structures with PBEsol, and then, with r²SCAN, the best at each charge that the defect held. A relaxation stops, often at its first step in the second functional, once it is predicted to gain under 4 meV more in the first or 8 meV in the second, and that gain is counted. One that runs out of steps may have up to 50 meV left. The size correction (after Kumagai and Oba) uses a static permittivity of 17.5. Across a direct gap of only 0.37 eV that permittivity may be too large, and so the correction too small.", "Aligned by the mean electrostatic potential, HSE06's valence-band top lies 0.12 eV below r²SCAN's, and its conduction-band bottom 0.24 eV above r²SCAN's, whose gap is 0.41 eV with the supercell's settings. Unless it is said below, a deep level stays put while those edges move, so its depth changes by that edge's shift.", "With r²SCAN, VASP also relaxed the states that are stable or nearly so in a larger supercell, of 128 atoms whose images lie 16.0 Å apart, and corrected them likewise. That changed their energies by +0.04 eV at 0, +0.12 eV at −1 and +0.18 eV at −2. The results include those changes, while the structures, the relaxation that follows a capture and any other state's energy are the first cell's. Counting from the valence-band top, the first cell alone gave (0/−1) at 0.08 eV; (−1/−2) at 0.71 eV. A still larger cell might move the formation energy by up to as much again, either way.", "No positive state was found to be stable in the gap (though the crossing (+1/0) lies only 0.41 eV inside the valence band).", "At a charge of −1, with two unpaired electrons and 82% of the atoms' spin on one Co, it has 4 Ge at 2.30 Å, where Ge had 4 Ge at 2.46 Å. At a charge of 0, with one unpaired electron and 78% of the atoms' spin on one Co, it has 4 Ge at 2.30 Å, where Ge had 4 Ge at 2.46 Å.", "These energies put the crystal 1 meV per atom above its competing phases of other formulas, which is within the functional's error, so it is taken as level with them, which narrows the chemical potentials' range or fixes them.", "At a charge of 0 the defect can capture an electron from the conduction-band bottom, which frees 0.60 eV. The atoms then move, by 2.4 amu^½ Å in mass-weighted distance, and give 0.14 eV to phonons, so the emission peaks at 0.46 eV. By the forces that set off that motion, the phonons' mean energy is 23 meV, and so the Huang–Rhys factor is 6.2. That makes the band 0.14 eV wide at half its height in the cold, and 0.21 eV at 300 K. The two states' parabolas cross 0.36 eV up, which is the classical barrier to capture without light. Any error in HSE06's gap passes into these energies. Stiff modes rule the phonons' mean energy, so the Huang–Rhys factor is a lower bound. This isn't the light of a transition within Co's own d or f shells, which wasn't calculated. In our tests in GaN, this method's emission peaks were 0.15 to 0.9 eV too low.", "The functionals r²SCAN and HSE06 agree that this defect can turn negative (an acceptor level), and that it is stable at a charge of 0 and −1. A level counts here however deep it is, and needn't dope the crystal. Further charges may be stable in each. The one level that can be compared is (0/−1): r²SCAN and HSE06 put it 21% and 22% of the way up their gaps, and differ by 1% of the gap. These results aren't independent: the hybrid starts from r²SCAN's structures and spins and tries no other charge, and r²SCAN takes HSE06's band edges. The defect wasn't calculated in DD-RSH-CAM.", "Across a series of dopants on Ge's site in this crystal, r²SCAN, HSE06 and DD-RSH-CAM mostly agree on the trend of the levels that all three give as values. Among 17 dopants, 51 pairs of those levels have the same charges and lie at least 5% of the gap apart in some functional, and all three put 48 of these pairs in the same order. That leaves out any level that one of them doesn't settle, on which they may agree less. On whether a dopant can turn positive, negative, both or neither anywhere in the gap, they agree for 21 of the 24 whose stable charges all three give.", "The remaining notes are on the crystal's structure and ground state.", "In r²SCAN, a gap as narrow as this crystal's is often half the real one, or less."]}, "run_times": {"this_property": ["Our DFT code, r²SCAN single point (2 atoms, 6×6×6 k-mesh): 4 s on 4 vCPUs (Intel Xeon).", "Our DFT code, HSE06 single point with band energies (2 atoms, 7×7×7 k-mesh, bands at 3 k-points): 10 s on 16 vCPUs (AMD EPYC).", "Our DFT code, r²SCAN single point with band energies (2 atoms, 7×7×7 k-mesh, bands at 4 k-points): 5 s on 4 vCPUs (Intel Xeon).", "Our DFT code, r²SCAN DFPT Γ-point phonons, permittivity and Born charges with their ground state (2 atoms, 9×9×9 k-mesh, further k-points of its own for the field's response): 20 s on 4 vCPUs (Intel Xeon).", "pydefect, finite-size charge corrections, 33 runs: 2 to 4 s each on 4 vCPUs (AMD EPYC), summing to 75 s.", "Its runs, timed or not, include those on the perfect crystal, and any on an element, but not those behind its hull of competing phases."]}}